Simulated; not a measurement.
{"formula": "Ru3PtAl4", "space_group": "Pmmm", "property": "orbital make-up of the electronic states", "method": {"name": "r²SCAN, with Löwdin's projections of the states", "program": "our DFT code", "known_error": "In our tests on 61 crystals, our DFT code and VASP agreed within 0.05 eV on a centre and 1 point on a share nine times in ten, but another choice of orbitals often changes a share by 10 to 60% of itself, and typically moves a centre by 0.1 eV, or by 0.3 for an early metal's d and 0.7 for a metal's p."}, "notes": ["Our DFT code projects the states on free atoms' orbitals, made orthogonal by Löwdin's method, and our own script averages over energy, so counts and shares are approximate.", "A shell's centre is the mean energy of the middle 80% of its filled states, over all its element's atoms, and its marks are the means around their 10% and 90% points. Its count includes its share of the bonds, so a formally empty shell has one too.", "Energies are from the Fermi level, and states are counted down to −12 eV, or −17 for Al 3p. A shell may have gaps between its marks, so its centre is a mean and needn't be a level. Weight in a distant band can pull a mark far out, and the centre too.", "Densities of states are of both spins, and are converged to about 5%, except beside narrow peaks and in dips. Those at the Fermi level are averaged over about 0.1 eV, so beside a steep edge they take in its tail.", "The rest of the states lies in shells that aren't named, such as most elements' outer s, or in no orbital, as between the atoms. Most metals' empty p shells aren't projected on, so their neighbours' counts and shares take in part of that weight.", "These states are calculated without spin–orbit coupling, which would split Pt 5d."], "values": {"filled_shells": {"Ru 4d": {"electrons_per_atom": 7.7, "centre_eV": -2.07, "lower_mark_eV": -4.9, "upper_mark_eV": -0.5}, "Pt 5d": {"electrons_per_atom": 9.0, "centre_eV": -4.12, "lower_mark_eV": -6.4, "upper_mark_eV": -1.6}, "Al 3p": {"electrons_per_atom": 2.0, "centre_eV": -3.99, "lower_mark_eV": -7.6, "upper_mark_eV": -1.1}}, "states_at_the_fermi_level_per_eV_per_atom": 0.49, "mean_states_per_eV_per_atom_in_ranges_from_the_fermi_level": {"−1.5 to 0 eV": 1.0, "−0.3 to 0 eV": 0.75, "0 to 0.3 eV": 0.27, "0 to 1.5 eV": 0.17}, "shares_at_the_fermi_level_percent": {"Ru 4d": 75, "Al 3p": 13, "Pt 5d": 5, "the rest": 7}, "states_at_the_fermi_level_per_eV_per_atom_of_its_element": {"Ru 4d": 0.99, "Pt 5d": 0.2, "Al 3p": 0.13}}, "structure": {"cell": {"a": 3.038, "b": 4.2, "c": 8.421}, "sites": [["Ru", "1a", 0, 0, 0], ["Ru", "2r", 0, 0.5, 0.2555], ["Pt", "1c", 0, 0, 0.5], ["Al", "1f", 0.5, 0.5, 0], ["Al", "1h", 0.5, 0.5, 0.5], ["Al", "2s", 0.5, 0, 0.2412]], "relaxed_in": "r²SCAN", "starting_structure": "a calculated one from the Alexandria database"}, "ground_state": {"method": "r²SCAN", "program": "our DFT code", "energy_above_hull_meV_per_atom": 23, "magnetic_order": "none"}, "notes_on_the_results": {"notes": ["Within 1.5 eV of the Fermi level the density of states, per eV and atom and averaged over about 0.1 eV, is highest (1.21) at −1.45 eV. It stays above half of that from −2.78 to −0.03 eV, which reaches beyond those 1.5 eV. Within 1.5 eV of the Fermi level it is lowest (0.12) at +1.20 eV.", "The remaining notes are on the crystal's structure and ground state.", "The crystal lies 23 meV per atom above another structure of this formula, one built by analogy with a form of Sc₄Ru₃Pt, in space group R-3m."]}, "run_times": {"this_property": ["Our DFT code, r²SCAN single point with density of states (8 atoms, 540 k-points, 2,816-point k-mesh for the density of states): 18 s on 16 vCPUs (AMD EPYC)."]}}